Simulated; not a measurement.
{"formula": "Ni2GaSeS2", "space_group": "P1", "property": "effective masses", "method": {"name": "r²SCAN without spin–orbit coupling or phonons, as the bare bands' conductivity masses, averaged over each edge's carriers at 300 K", "program": "The DFT code and BoltzTraP2 26.3.1", "known_error": "We have no test on magnets, whose masses depend strongly on the functional."}, "notes": ["A carrier's mass is the harmonic mean over directions.", "The distance to the next band is the least at one k-point, among the states within 0.1 eV of the edge.", "The moments are held in their order, which a real crystal may have lost at 300 K. Another order, even of nearly the same energy, can halve or double a heavy mass.", "The remaining notes are on the crystal's structure and ground state.", "r²SCAN's large moments can open a gap in a chalcogenide or pnictide of Fe, Co or Ni that is really a metal, as FeSe is, though a real gap may also be over twice as wide.", "r²SCAN can choose the wrong magnetic order, or give one to a crystal that really has none."], "caution": "Some of these results are doubtful; see the notes after them.", "structure": {"cell": {"a": 6.437, "b": 6.474, "c": 6.561, "alpha": 70, "beta": 78.77, "gamma": 60.87}, "sites": [["Ni", "1a", 0, 0, 0], ["Ni", "1a", 0.0487, 0.4553, 0.4809], ["Ni", "1a", 0.3882, 0.3457, 0.9805], ["Ni", "1a", 0.7027, 0.1789, 0.521], ["Ga", "1a", 0.3555, 0.8129, 0.5114], ["Ga", "1a", 0.7179, 0.6359, 0.0114], ["Se", "1a", 0.3542, 0.9644, 0.1161], ["Se", "1a", 0.7189, 0.7741, 0.6145], ["S", "1a", 0.0341, 0.1035, 0.6423], ["S", "1a", 0.0468, 0.6123, 0.119], ["S", "1a", 0.3486, 0.4431, 0.6221], ["S", "1a", 0.6975, 0.2717, 0.1539]], "relaxed_in": "r²SCAN", "starting_structure": "a calculated one from the Open Quantum Materials Database"}, "values": {"electron_mass_mₑ": 2.9, "electron_masses_by_direction_mₑ": {"at 6° from [01−1]": 1.4, "at 17° from [1−10]": 5.4, "at 8° from [101]": 7.2}, "electron_density_of_states_mass_mₑ": 4.6, "effective_density_of_conduction_states_at_300_K_per_cm3": 2.5e+20, "distance_to_the_next_conduction_band_of_its_spin_eV": 0.01, "hole_mass_mₑ": 1.9, "hole_masses_by_direction_mₑ": {"at 7° from [1−10]": 1.1, "at 9° from [110]": 2.2, "at 7° from the normal to the ab plane": 5.6}, "hole_density_of_states_mass_mₑ": 3.1, "effective_density_of_valence_states_at_300_K_per_cm3": 1.4e+20, "distance_to_the_next_valence_band_of_its_spin_eV": 0.15}, "ground_state": {"method": "r²SCAN", "program": "dft", "energy_above_hull_meV_per_atom": 54, "magnetic_order": "antiferromagnetic"}, "notes_on_the_results": {"notes": ["The gap of these bands, 0.15 eV, is well under HSE06's, 1.23, but HSE06 can overstate the gaps of such compounds, so either may be the nearer.", "The real crystal may be a metal, without these band edges.", "The magnetic cell is twice as large as the crystal's primitive cell. That folds the bands, so the next band can be the same one, brought from another wavevector.", "The remaining notes are on the crystal's structure and ground state.", "The crystal's relaxation began in space group Cc with 12 atoms in the primitive cell, and didn't keep that symmetry."]}, "run_times": {"this_property": ["r²SCAN single point with band energies, 6 runs (24 atoms, 224 k-points, spin-polarised): from 2.3 min (bands at 2 k-points) to 6.5 min (bands at 320 k-points) on 16 vCPUs (AMD EPYC), summing to 30 min.", "BoltzTraP2, band interpolation and Boltzmann transport (24 atoms, 18 bands, 568 irreducible k-points): 11 s on 4 vCPUs (AMD EPYC).", "Together these used 8.1 vCPU-hours."]}}